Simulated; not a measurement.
{"formula": "CaMg6NiO8", "space_group": "P4/mmm", "property": "magnetic ground state among collinear orders", "method": {"name": "r²SCAN+U (U = 2.4 eV on Ni)", "program": "dft", "known_error": "On oxides and halides with a U in our tests, it told rightly whether a magnet has a net moment or is an antiferromagnet in 158 of 184, missed measured ordered moments by 0.3 μB on average, and gave an order to 10 of 11 that really have none. Its competing phases and elements may have used any of our builds. Put on one zero, their energies agreed within 0.13 meV per atom in nine of ten, but about one magnetic run in fifty ended in another state."}, "notes": ["The moments are spins alone, and a site's is that within a sphere whose radius is about 0.4 of its atom's shortest bond.", "A label such as O3 counts that element's sites, in the structure's order.", "In our tests on oxides of divalent Mn or Ni, the gap in r²SCAN with a U was mostly too narrow, by up to 1.8 eV."], "caution": "Some of these results are doubtful; see the notes after them.", "structure": {"cell": {"a": 4.32, "c": 8.532}, "sites": [["Ca", "1a", 0, 0, 0], ["Mg", "1c", 0.5, 0.5, 0], ["Mg", "1d", 0.5, 0.5, 0.5], ["Mg", "4i", 0, 0.5, 0.2575], ["Ni", "1b", 0, 0, 0.5], ["O", "2e", 0, 0.5, 0.5], ["O", "2f", 0, 0.5, 0], ["O", "2g", 0, 0, 0.2642], ["O", "2h", 0.5, 0.5, 0.2513]], "relaxed_in": "r²SCAN+U (U = 2.4 eV on Ni)", "starting_structure": "a calculated one from the Materials Project"}, "values": {"magnetic_order": "antiferromagnetic", "kind_of_order_is_decided_in_this_method": true, "net_moment_μB_per_formula_unit": 0.0, "site_moments_μB": {"Ni": [1.64, -1.64], "O3": [0.03, -0.03]}, "list_of_orders": [{"order": "the ground state's order (spins opposed in all of the Ni–Ni pairs at 4.32 Å and all at 8.53 Å)", "energy_meV_per_magnetic_atom": -90}, {"order": "spins opposed in all of the Ni–Ni pairs at 4.32 Å and none at 8.53 Å", "energy_meV_per_magnetic_atom": -89}, {"order": "spins opposed in half of the Ni–Ni pairs at 4.32 Å and all at 8.53 Å", "energy_meV_per_magnetic_atom": -46}, {"order": "spins opposed in half of the Ni–Ni pairs at 4.32 Å and none at 8.53 Å", "energy_meV_per_magnetic_atom": -46}, {"order": "parallel spins", "energy_meV_per_magnetic_atom": 0}]}, "ground_state": {"method": "r²SCAN+U", "program": "dft", "energy_above_hull_meV_per_atom": 79}, "notes_on_the_results": {"notes": ["By their coarse meshes of k-points, the list's energies can be several meV off.", "Spins are opposed in all of the Ni–Ni pairs at 4.32 Å and in none at 6.11 Å. The spins form alternating (111) layers, 2.9 Å apart. The pairs that O bridges at over 140° are Ni–O–Ni at 4.32 Å (180°), all opposed.", "This is the lowest state found from seven collinear starts. The list's distances and energies, per Ni, are from rougher runs with fewer k-points, on the structure relaxed from parallel spins. With the full k-points, and relaxed only where that promised a gain, this state lies 90 meV per Ni below parallel spins. Relaxing this order promised next to no gain, so its structure is the one to which the parallel start relaxed. The list leaves out further states, from −0.5 up."]}}